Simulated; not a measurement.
{"formula": "Mn2Mo3O8", "space_group": "P6_3mc", "property": "relaxed structure and ground state", "method": {"name": "r²SCAN", "program": "ABINIT 10.8.3", "in_general": "The crystal is relaxed with density functional theory in ABINIT, a plane-wave PAW code, using r²SCAN, a meta-GGA functional, with spin. DFT starts from a learned potential's guess (PET-MAD or PET-OMat) where that lies near the starting structure, and from the starting structure too where the guess goes far. A few collinear magnetic orders are tried wherever a moment survives, and the relaxation keeps the starting symmetry unless such an order lowers it. All this is at 0 K, for perfectly ordered crystals, without zero-point energy, spin–orbit coupling, a Hubbard U or long-range dispersion forces. ABINIT's PAW files are the JTH set, which was made with PBE.", "caveats": ["With this program's PAW files, the formation energies of some oxides, nitrides and fluorides lay 0.04 to 0.07 eV per atom from another program's in tests."]}, "structure": {"cell": {"a": 5.79, "c": 10.236}, "sites": [["Mn", "2b", "1/3", "2/3", 0], ["Mn", "2b", "1/3", "2/3", 0.4368], ["Mo", "6c", 0.1454, 0.8546, 0.7019], ["O", "2a", 0, 0, 0.0631], ["O", "2b", "1/3", "2/3", 0.8036], ["O", "6c", 0.1644, 0.8356, 0.3175], ["O", "6c", 0.4881, 0.5119, 0.591]], "relaxed_in": "r²SCAN", "starting_structure": "a measured one from the Crystallography Open Database", "before_relaxation": {"space_group": "P6_3mc", "cell": {"a": 5.8, "c": 10.242}, "sites": [["Mn", "2b", "1/3", "2/3", 0], ["Mn", "2b", "1/3", "2/3", 0.4382], ["Mo", "6c", 0.1459, 0.8541, 0.702], ["O", "2a", 0, 0, 0.0642], ["O", "2b", "1/3", "2/3", 0.8036], ["O", "6c", 0.1646, 0.8354, 0.3166], ["O", "6c", 0.4874, 0.5126, 0.5918]]}}, "values": {"volume_Å3_per_atom": 11.43, "density_g_per_cm3": 5.87, "formation_energy_eV_per_atom": -2.09, "band_gap_eV": 1.09, "least_direct_gap_eV": 1.16, "magnetic_order": "ferrimagnetic", "net_spin_moment_μB_per_formula_unit": 0.0, "largest_atomic_spin_moment_μB": 4.07}, "measured": ["Measured at an unlisted temperature: a = 5.800 Å and c = 10.242 Å (Abe et al., Journal of Solid State Chemistry, 2009; COD 1563739). The relaxed volume is 0.4% smaller. In the measured cell, the relaxed fractional coordinates put every atom within 0.02 Å of its measured place."], "notes_on_the_results": {"notes": ["Relaxed Mn₂Mo₃O₈: space group P6_3mc, 26 atoms in the primitive cell, 11.43 Å³ per atom, 5.87 g/cm³", "Neighbours: Mn1 has 4 O (1 at 2.01 and 3 at 2.02 Å) [MnO₄ tetrahedron, angles 100 to 117°]. Mn2 has 6 O (3 at 2.09 and 3 at 2.21 Å) [MnO₆ octahedron, angles 75 to 98°]. Mo has 6 O at 1.96 to 2.15 Å and 2 Mo at 2.53 Å [MoO₆ octahedron, angles 78 to 101°]. O1 has 3 Mo at 2.04 Å. O2 has 1 Mn at 2.01 Å and 3 Mo at 2.15 Å. O3 has 2 Mo at 1.96 Å and 1 Mn at 2.09 Å. O4 has 2 Mn at 2.02 and 2.21 Å and 2 Mo at 2.08 Å. The shortest Mn–Mo distance is 3.30 Å and Mn–Mn 3.40 Å.", "DFT ends in this structure from the starting structure. From a learned potential's guess it ends with 20 of the 26 atoms over 0.15 Å from their places here, by up to 0.36 Å for Mn, in a cell that is strained by up to 8%. That is 4792 meV higher for all 26 atoms together, though on another k-mesh.", "Formation energy: −2.090 eV per atom, from antiferromagnetic δ-Mn (space group Im-3m, lower in r²SCAN than its usual form), bcc Mo (space group Im-3m) and O₂ molecules.", "Magnetism: ferrimagnetic, with no net moment. Spins are opposed in all of the Mn1–Mn2 pairs at 3.40 Å and in all at 4.47 Å. The moments within atomic spheres, whose radii are about 0.4 of each atom's shortest bond and so grow with it, are Mn1 3.92, Mn2 −4.07, O2 0.03 μB.", "This is the lowest state found from 11 collinear starts. On the structure relaxed from parallel spins, rougher runs with fewer k-points give the states these energies in meV per Mn, by the share of pairs that are opposed: this order (all of Mn1–Mn2 at 3.41 Å, all at 4.46 Å and none of Mn1–Mn1 at 6.11 Å), −18.8; all of Mn1–Mn2 at 3.41 Å, none at 4.46 Å and all of Mn1–Mn1 at 6.11 Å, −17.2; 2/3 of Mn1–Mn2 at 3.41 Å, all at 4.46 Å and 1/3 of Mn1–Mn1 at 6.11 Å, −14.9; parallel, 0. With each relaxed and with the full k-points, this state lies 19.7 meV per Mn below parallel spins. The list leaves out further states, from −14.5 up.", "Band gap (r²SCAN): 1.09 eV, from the top of the valence bands at M in the spin of the negative moments to the bottom of the conduction bands at a point near k = (0.44, 0, 0) in the other. At their nearest, the two edges' k-points lie 0.08 Å⁻¹ apart. The least direct gap within one spin is 1.16 eV, at M. Here k is in the reciprocal axes of the conventional cell."]}, "run_times": {"this_calculation": ["ABINIT, r²SCAN single point, 38 runs (spin-polarised): from 7.3 min (26 atoms, 18 k-points, light settings) to 6.1 h (26 atoms, 100 k-points) on 16 vCPUs, summing to 50 h.", "The learned potential PET-OMat, finite-difference Hessian to precondition DFT's relaxation, 9 runs: from 11 s (26 atoms) to 26 s (52 atoms) on 4 vCPUs, summing to 2.2 min.", "ABINIT, r²SCAN relaxation, 6 runs (26 atoms, spin-polarised): from 22 min (32 k-points, 1 step) to 4.5 h (32 k-points, 4 steps) on 16 vCPUs, summing to 12 h.", "ABINIT, r²SCAN single point, with its SCF unconverged, 6 runs (26 atoms, 48 k-points, spin-polarised, light settings): 5.7 to 7.9 h each on 16 vCPUs, summing to 41 h.", "ABINIT, check of an input that wasn't run, unfinished, 3 runs: 1 to 2 s each on 16 vCPUs, summing to 4 s.", "ABINIT, r²SCAN relaxation, unfinished, 4 runs (52 atoms, 16 k-points, spin-polarised): 8.0 h each on 16 vCPUs (AMD EPYC), summing to 32 h.", "ABINIT, r²SCAN single point with band energies (26 atoms, 75 k-points, bands at 67 k-points, spin-polarised): 40 min on 16 vCPUs (AMD EPYC).", "Together these used 2162 vCPU-hours."]}}